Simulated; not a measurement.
{"formula": "Cs6K7", "space_group": "P6_3/mmc", "property": "relaxed structure and formation energy", "method": {"name": "r²SCAN", "program": "dft", "known_error": "On alloys and other crystals with few anions or none in our tests, it missed measured formation enthalpies by 0.05 eV per atom and volumes by 1.5% on average. Its competing phases and elements may have used any of our builds. Put on one zero, their energies agreed within 0.13 meV per atom in nine of ten, but about one magnetic run in fifty ended in another state."}, "notes": ["A learned potential took the relaxation's first steps, and DFT finished it. No distortion of lower symmetry was looked for, except any that an order of spins or orbitals brings, so the crystal may be unstable against one.", "The hull is built from a list of measured and predicted phases of these elements, in the same method. Most of those were relaxed by a learned potential and then loosely by DFT, which in a few left the potential's cell as it was.", "The states at the Fermi level are averaged over about 0.1 eV.", "A label such as Cs1 counts that element's sites, in the structure's order.", "The formation energy is relative to bcc Cs and bcc K.", "Our list of phases has no other structure of this formula, so none was compared."], "values": {"formation_energy_eV_per_atom": -0.002, "energy_above_hull_meV_per_atom": 2, "cohesive_energy_eV_per_atom": 0.78, "band_gap_eV": 0.0, "states_at_fermi_level_per_eV_per_atom": 0.91, "unenhanced_sommerfeld_coefficient_mJ_per_K2_per_mol_of_atoms": 2.14, "density_g_per_cm3": 1.4, "volume_Å3_per_atom": 97.73, "magnetic_order": "none", "dimensions_of_bonding": 3, "is_polar": false, "nearest_neighbours_Å": {"K–K": 4.63, "Cs–Cs": 4.95, "Cs–K": 5.14}, "neighbours": {"Cs1": "6 K at 5.37 Å and 3 Cs at 5.38 Å", "Cs2": "6 K at 5.36 Å and 3 Cs at 5.38 Å", "Cs3": "4 Cs (1 at 5.21 and 3 at 5.59 Å) and 12 K (3 at 5.31, 3 at 5.43 and 6 at 5.56 Å)", "Cs4": "2 Cs at 4.95 and 5.21 Å and 6 K at 5.14 Å", "K1": "6 K at 4.67 Å", "K2": "5 K (2 at 4.63, 1 at 4.67 and 2 at 4.68 Å) and 5 Cs at 5.14 to 5.37 Å"}, "lowest_mixture_of_other_formulas": [{"formula": "Cs2K", "space_group": "I4/mmm", "share_of_atoms": 0.692, "formation_energy_eV_per_atom": -0.007, "structure_is_from": "Alexandria"}, {"formula": "K", "share_of_atoms": 0.308}], "energy_above_that_mixture_meV_per_atom": 2}, "structure": {"cell": {"a": 9.313, "c": 33.826}, "sites": [["Cs", "2b", 0, 0, 0.25], ["Cs", "2c", "1/3", "2/3", 0.25], ["Cs", "4f", "1/3", "2/3", 0.5228], ["Cs", "4f", "1/3", "2/3", 0.6768], ["K", "2a", 0, 0, 0], ["K", "12k", 0.1675, 0.335, 0.1127]], "relaxed_in": "r²SCAN", "before_relaxation": {"source": "a calculated one from the Materials Project", "space_group": "P6_3/mmc", "cell": {"a": 9.237, "c": 34.398}, "sites": [["Cs", "2b", 0, 0, 0.25], ["Cs", "2c", "1/3", "2/3", 0.25], ["Cs", "4f", "1/3", "2/3", 0.523], ["Cs", "4f", "1/3", "2/3", 0.6784], ["K", "2a", 0, 0, 0], ["K", "12k", 0.1672, 0.3344, 0.1145]]}}, "notes_on_the_results": {"notes": ["The relaxed crystal is itself among the listed phases, one from the Materials Project, and the Materials Project or the COD lists a sample in its space group.", "The relaxation ended with a net 0.29 μB in its cell of 26 atoms, which counts as only a trace, so the final run had no spin."]}, "run_times": {"relaxation_and_ground_state": ["r²SCAN single point, 3 runs (26 atoms): from 13 s (32 k-points, light settings) to 93 s (32 k-points, spin-polarised, light settings) on 16 vCPUs (AMD EPYC), summing to 3.0 min.", "r²SCAN relaxation, 2 runs (26 atoms): 44 s (54 k-points, 4 steps) and 4.6 min (32 k-points, spin-polarised, 5 steps) on 16 vCPUs (AMD EPYC).", "r²SCAN single point with band energies (26 atoms, 50 k-points, bands at 26 k-points): 65 s on 16 vCPUs (AMD EPYC).", "Together these used 2.5 vCPU-hours."]}}